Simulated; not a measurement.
{"formula": "LaS2", "space_group": "Pnma", "property": "pair of antisites", "of": {"defect": "La and S on each other's sites", "ends_as": "another defect, in which an exchanged atom lies far from the site that it was given", "charge": 0}, "method": {"name": "r²SCAN supercell, relaxed in a fixed cell", "program": "dft", "known_error": "It wasn't checked against measurement; in our tests larger cells changed it by up to 0.52 eV, and may change it by more where the two atoms aren't neighbours or leave their sites."}, "notes": ["Two nearby atoms of unlike elements, from among La and S, were exchanged in a supercell of 96 atoms that repeats every 11.7 Å, and all atoms were relaxed in the fixed cell.", "Only the neutral defect was calculated, though in a crystal with a gap a charged one may cost less.", "An element's sites are numbered in the order in which the structure lists them."], "caution": "Some of these results are doubtful; see the notes after them.", "structure": {"cell": {"a": 8.183, "b": 16.423, "c": 4.165}, "sites": [["La", "8d", 0.13, 0.1117, 0.216], ["S", "4c", 0.0995, 0.25, 0.6592], ["S", "4c", 0.3939, 0.25, 0.143], ["S", "8d", 0.1255, 0.5672, 0.2378]], "relaxed_in": "r²SCAN", "starting_structure": "a measured one from the Crystallography Open Database"}, "values": {"energy_to_exchange_two_nearby_atoms_eV": 6.12}, "ground_state": {"method": "r²SCAN", "program": "dft", "energy_above_hull_meV_per_atom": 0, "magnetic_order": "none"}, "notes_on_the_results": {"notes": ["The cheapest pair that stays exchanged is La–S1 (5.17 Å), whose exchange takes 6.12 eV.", "The exchanged S ends 1.6 Å and the exchanged La ends 1.8 Å from the site that it was given, so the energy is that of what the swap turns into, and not of a plain pair of antisites. The distances that shorten by 0.4 Å or more, to under 3.6 Å, are 1 La–S from 4.16 to 2.69 Å, 1 La–S from 3.23 to 2.74 Å, 1 La–S from 3.36 to 2.79 Å, 1 La–S from 3.77 to 2.84 Å, 1 La–S from 4.10 to 2.85 Å, 1 La–S from 3.77 to 2.94 Å and 12 more, which may include new bonds. In all, 4 S and 1 La move by 0.8 to 1.9 Å.", "The crystal's gap in r²SCAN is 0.92 eV, and the swap leaves no level deep in it, and no free electrons or holes.", "A learned potential (PET-OMat) gave DFT its first guesses. It also pushed the atoms around this pair to look for other minima, and the lowest that it reached in that way led DFT to the form that counts. Also relaxed: La–S2 (4.97 Å), 0.12 eV higher; La–S1 (5.17 Å) from its first guess, 0.47 eV higher; La–S2 (4.66 Å), 0.77 eV higher; La–S1 (5.14 Å), 0.90 eV higher; La–S3 (5.02 Å), 6.18 eV higher. La–S3 (2.91 Å), La–S3 (3.04 Å), La–S1 (3.26 Å), La–S2 (3.04 Å), La–S2 (3.15 Å), La–S1 (2.94 Å), La–S3 (2.94 Å) and La–S3 (3.17 Å) don't count, since on relaxing one of the two atoms goes back to its own site. But the exchange of La–S1 (3.26 Å) then leaves another defect, with an atom of S 1.2 Å from the nearest S site. That takes only about 2.7 eV, on the relaxation's k-points and with no further check, so the crystal may disorder more easily than its swap suggests. Further pairs were relaxed only with that potential, which puts La–S3 (5.01 Å) higher, though it can misrank them, but can't rule out La–S1 (4.73 Å), La–S3 (5.07 Å) and La–S3 (5.17 Å).", "The remaining notes are on the crystal's structure and ground state.", "At its size, the gap in r²SCAN is typically 20 to 40% too narrow, by our tests, and can be under half the real one."]}, "run_times": {"this_property": ["The learned potential PET-OMat, relaxations of a supercell with an antisite pair, 2 runs (96 atoms): 91 s (8 defect positions) and 2.1 min (9 defect positions) on 16 vCPUs (AMD EPYC).", "r²SCAN relaxation in a fixed cell, 19 runs (96 atoms, 4 k-points): from 68 s (5 steps) to 7.7 min (16 steps) on 16 vCPUs, summing to 77 min.", "r²SCAN single point, 37 runs: from 9 s (24 atoms, 128 k-points) to 8.4 min (96 atoms, 4 k-points, spin-polarised) on 16 vCPUs, summing to 65 min.", "r²SCAN single point (24 atoms, 16 k-points): 15 s on 4 vCPUs (Intel Xeon).", "Together these used 39 vCPU-hours.", "Its runs, timed or not, include those on the perfect crystal."]}}